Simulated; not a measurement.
{"formula": "Sr2TeS", "space_group": "P4/mmm", "property": "relaxed structure and formation energy", "method": {"name": "r²SCAN+rVV10", "program": "dft"}, "notes": ["A learned potential took the relaxation's first steps, and DFT finished it. No distortion of lower symmetry was looked for, except any that an order of spins or orbitals brings, so the crystal may be unstable against one.", "The values with spin–orbit coupling rest on a further run, with no atom moved. All the others leave it out.", "The hull is built from a list of measured and predicted phases of these elements, in the same method. Most of those were relaxed by a learned potential and then loosely by DFT, which in a few left the potential's cell as it was.", "A label such as Sr1 counts that element's sites, in the structure's order.", "The formation energy is relative to fcc Sr (ferromagnetic in r²SCAN+rVV10, unlike the real metal; the moments lower that metal by about 8 meV per Sr atom), trigonal Te and orthorhombic S₈.", "Our list of phases has no other structure of this formula, so none was compared.", "The gap in r²SCAN+rVV10 is typically 20 to 30% too narrow, by our tests.", "With spin–orbit coupling a gap in r²SCAN+rVV10 is usually too narrow, so it needn't be nearer the real one than the gap without."], "values": {"formation_energy_eV_per_atom": -2.158, "energy_above_hull_meV_per_atom": 106, "cohesive_energy_eV_per_atom": 4.53, "band_gap_eV": 2.29, "gap_is_direct": true, "least_direct_gap_eV": 2.29, "density_g_per_cm3": 4.29, "volume_Å3_per_atom": 32.44, "magnetic_order": "none", "formation_energy_with_spin_orbit_eV_per_atom": -2.154, "band_gap_with_spin_orbit_eV": 2.08, "least_direct_gap_with_spin_orbit_eV": 2.08, "dimensions_of_bonding": 3, "is_polar": false, "nearest_neighbours_Å": {"Sr–S": 3.19, "Sr–Te": 3.19}, "neighbours": {"Sr1": "4 S at 3.19 Å and 2 Te at 3.19 Å [SrS₄Te₂ octahedron]", "Sr2": "4 Te at 3.19 Å and 2 S at 3.19 Å [SrTe₄S₂ octahedron]", "Te": "6 Sr at 3.19 Å", "S": "6 Sr at 3.19 Å"}, "lowest_mixture_of_other_formulas": [{"formula": "SrS", "space_group": "Fm-3m", "share_of_atoms": 0.5, "formation_energy_eV_per_atom": -2.489, "structure_is_from": "the Materials Project"}, {"formula": "SrTe", "space_group": "Fm-3m", "share_of_atoms": 0.5, "formation_energy_eV_per_atom": -2.04, "structure_is_from": "the Materials Project"}], "energy_above_that_mixture_meV_per_atom": 106}, "structure": {"cell": {"a": 4.51, "c": 6.38}, "sites": [["Sr", "1a", 0, 0, 0], ["Sr", "1d", 0.5, 0.5, 0.5], ["Te", "1b", 0, 0, 0.5], ["S", "1c", 0.5, 0.5, 0]], "relaxed_in": "r²SCAN+rVV10", "before_relaxation": {"source": "a calculated one from the Open Quantum Materials Database", "space_group": "P4/mmm", "cell": {"a": 4.534, "c": 6.424}, "sites": [["Sr", "1a", 0, 0, 0], ["Sr", "1d", 0.5, 0.5, 0.5], ["Te", "1b", 0, 0, 0.5], ["S", "1c", 0.5, 0.5, 0]]}}, "notes_on_the_results": {"notes": ["Through its 2 Te and 4 S, Sr1 shares edges with 12 Sr, and corners with 6 Sr (Sr–S/Te–Sr 180°). Through its 4 Te and 2 S, Sr2 shares edges with 12 Sr, and corners with 6 Sr (Sr–Te/S–Sr 180°).", "No moments survive from a start with parallel spins.", "The band gap is direct, at Γ."], "on_the_method": {"known_error": "On compounds with a large volume per atom in our tests, it missed measured formation enthalpies by 0.06 eV per atom and volumes by 1.7% on average. Its competing phases and elements may have used any of our builds. Put on one zero, their energies agreed within 0.13 meV per atom in nine of ten, but about one magnetic run in fifty ended in another state."}}, "run_times": {"relaxation_and_ground_state": ["The learned potential PET-MAD, first guess at the structure, which DFT may not use (4 atoms): 14 s on 4 vCPUs (AMD EPYC).", "r²SCAN+rVV10 single point, 3 runs (4 atoms): from 4 s (75 k-points) to 6 s (256 k-points) on 4 vCPUs (Intel Xeon), summing to 16 s.", "r²SCAN+rVV10 relaxation (4 atoms, 64 k-points, 4 steps): 7 s on 4 vCPUs (Intel Xeon).", "r²SCAN+rVV10 single point with band energies, 2 runs (4 atoms, 64 k-points): 5 s (bands at 13 k-points) and 7 s (bands at 66 k-points) on 4 vCPUs (Intel Xeon).", "r²SCAN+rVV10+SOC single point with band energies (4 atoms, 75 k-points, bands at 8 k-points): 7 s on 4 vCPUs (Intel Xeon).", "r²SCAN+rVV10+SOC single point with band energies (4 atoms, 75 k-points, with a search for the band edges over many further k-points): 4 s on 16 vCPUs (AMD EPYC).", "Together these used 4.8 vCPU-minutes."]}}